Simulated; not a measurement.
{"formula": "Ba2GeS4", "space_group": "Ama2", "property": "orbital make-up of the electronic states", "method": {"name": "r²SCAN+rVV10, with Löwdin's projections of the states", "program": "our DFT code", "known_error": "In our tests on 61 crystals, our DFT code and VASP agreed within 0.05 eV on a centre and 1 point on a share nine times in ten, but another choice of orbitals often changes a share by 10 to 60% of itself, and typically moves a centre by 0.1 eV, or by 0.3 for an early metal's d and 0.7 for a metal's p."}, "notes": ["Our DFT code projects the states on free atoms' orbitals, made orthogonal by Löwdin's method, and our own script averages over energy, so counts and shares are approximate.", "A shell's centre is the mean energy of the middle 80% of its filled states, over all its element's atoms, and its marks are the means around their 10% and 90% points. Its count includes its share of the bonds, so a formally empty shell has one too.", "Energies are from the valence-band top, and states are counted down to −17 eV. A shell may have gaps between its marks, so its centre is a mean and needn't be a level. Weight in a distant band can pull a mark far out, and the centre too.", "The shares of the highest filled and the lowest empty state are means over any states that are degenerate with them. Those within 0.3 eV can differ, since a flatter band nearby can outweigh that state.", "The rest of the states lies in shells that aren't named, such as most elements' outer s, or in no orbital, as between the atoms. Most metals' empty p shells aren't projected on, so their neighbours' counts and shares take in part of that weight.", "The empty d shell of Ba is projected on for the shares, and not for the counts.", "The d shell of Ba is wide enough to take in part of the neighbours' states, so its weight in the filled states can be too high.", "These states are calculated without spin–orbit coupling, which would split Ba 5p.", "The remaining notes are on the crystal's structure and ground state.", "The gap in r²SCAN+rVV10 is typically 20 to 30% too narrow, by our tests."], "values": {"filled_shells": {"Ba 5p": {"electrons_per_atom": 6.0, "centre_eV": -11.7, "lower_mark_eV": -12.5, "upper_mark_eV": -10.7}, "Ge 4s": {"electrons_per_atom": 1.2, "centre_eV": -9.36, "lower_mark_eV": -13.5, "upper_mark_eV": -6.3}, "Ge 4p": {"electrons_per_atom": 2.2, "centre_eV": null, "lower_mark_eV": null, "upper_mark_eV": -2.6}, "S 3p": {"electrons_per_atom": 5.0, "centre_eV": -1.36, "lower_mark_eV": -3.9, "upper_mark_eV": -0.3}}, "shares_within_0.3_eV_of_the_valence_band_top_percent": {"S 3p": 92, "Ba 5d": 4, "the rest": 3}, "shares_within_0.3_eV_of_the_conduction_band_bottom_percent": {"Ba 5d": 35, "S 3p": 28, "Ge 4s": 28, "Ge 4p": 1, "the rest": 8}, "shares_of_the_highest_filled_state_percent": {"S 3p": 94, "Ba 5d": 2, "the rest": 4}, "shares_of_the_lowest_empty_state_percent": {"Ge 4s": 34, "Ba 5d": 31, "S 3p": 28, "the rest": 7}}, "structure": {"cell": {"a": 10.172, "b": 10.58, "c": 7.438}, "sites": [["Ba", "4a", 0, 0, 0], ["Ba", "4b", 0.25, 0.1827, 0.4504], ["Ge", "4b", 0.25, 0.2799, 0.966], ["S", "4b", 0.25, 0.0922, 0.8302], ["S", "4b", 0.25, 0.4219, 0.7437], ["S", "8c", 0.0694, 0.2905, 0.1342]], "relaxed_in": "r²SCAN+rVV10", "starting_structure": "a calculated one from the Open Quantum Materials Database"}, "ground_state": {"method": "r²SCAN+rVV10", "program": "our DFT code", "energy_above_hull_meV_per_atom": 50, "magnetic_order": "none"}, "notes_on_the_results": {"notes": ["Part of Ge 4p lies far down, among the s bands, which pull its lower mark down to −12.1 eV, and can pull its centre too, which comes out at −5.65 eV, so neither is given as a value.", "The highest energy at which Ba 5p holds most of the states is −11.38 eV, with no empty range between that and the next filled states.", "The remaining notes are on the crystal's structure and ground state.", "The crystal lies 50 meV per atom above another structure of this formula, one built by analogy with a form of Sr₂GeS₄, in space group P2_1/m.", "Another structure of this formula, a measured one (COD 1538526) in space group Pnma, lies 35 meV per atom below the crystal."]}, "run_times": {"this_property": ["Our DFT code, r²SCAN+rVV10 single point with density of states, 2 runs (14 atoms, 48 k-points, 486-point k-mesh for the density of states): 32 to 38 s each on 16 vCPUs (AMD EPYC).", "Of these, the runs added for the analysis of the shells (methods run: r²SCAN+rVV10) used 8.5 vCPU-minutes.", "Of these, the runs added for the analysis of the band edges (methods run: r²SCAN+rVV10) used 10 vCPU-minutes.", "A calculation may also rest on runs that weren't added for it."]}}